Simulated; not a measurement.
{"formula": "Sc5HfZn4", "space_group": "P4/mmm", "property": "Bader charges", "method": {"name": "r²SCAN, with Bader's analysis of the density", "program": "our DFT code", "known_error": "In our tests on over 100 crystals, our DFT code's and VASP's mean charges of an element differed by 0.01 e in the median, and by about 0.3 e at most, in perchlorates, where our DFT code's match a calculation with all the electrons."}, "notes": ["Sites are numbered by element in the order of the structure's list, and are given only where an element's atoms differ by 0.05 e or more.", "A Bader charge is not an oxidation state: in a salt it's usually smaller, and in an alloy it also counts how the atoms share the space.", "Our own script averages the atoms' charges, and gives any maximum of the density on a bond between two like atoms of a non-metal or metalloid to those atoms.", "Electrons between the atoms, as in an electride, count as an atom's unless the density has a maximum there.", "The values leave out spin–orbit coupling."], "values": {"mean_charges_e": {"Sc": 1.39, "Hf": -1.12, "Zn": -1.45}, "charges_of_unlike_sites_e": {"Sc1": 1.45, "Sc2": 1.44, "Sc3": 1.29}, "mean_basin_volumes_Å3": {"Sc": 12.6, "Hf": 32.6, "Zn": 24.7}}, "structure": {"cell": {"a": 3.283, "c": 18.052}, "sites": [["Sc", "1a", 0, 0, 0], ["Sc", "2g", 0, 0, 0.1875], ["Sc", "2g", 0, 0, 0.3788], ["Hf", "1d", 0.5, 0.5, 0.5], ["Zn", "2h", 0.5, 0.5, 0.0943], ["Zn", "2h", 0.5, 0.5, 0.282]], "relaxed_in": "r²SCAN", "starting_structure": "a calculated one from the Alexandria database"}, "ground_state": {"method": "r²SCAN", "program": "our DFT code", "energy_above_hull_meV_per_atom": 27, "magnetic_order": "none"}, "run_times": {"this_property": ["Our DFT code, r²SCAN single point with Bader charges (10 atoms, 484 k-points): 31 s on 4 vCPUs (AMD EPYC)."]}}